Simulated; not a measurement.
{"formula": "Mg2IrPt9", "space_group": "P4/mmm", "property": "magnetic ground state among collinear orders", "method": {"name": "r²SCAN", "program": "dft", "known_error": "On metals with no moment on V to Ni or in an f shell in our tests, it told rightly whether a magnet has a net moment or is an antiferromagnet in 4 of 7, gave moments to 7 of 18 that have no magnetic order, and made weak magnets' moments several times too large. Its competing phases and elements may have used any of our builds. Put on one zero, their energies agreed within 0.13 meV per atom in nine of ten, but about one magnetic run in fifty ended in another state."}, "notes": ["The moments are spins alone, and a site's is that within a sphere whose radius is about 0.4 of its atom's shortest bond.", "A label such as Pt1 counts that element's sites, in the structure's order.", "The values with spin–orbit coupling rest on a further run, with no atom moved and the spins started along c. All the others leave it out.", "The magnetic orders were compared without spin–orbit coupling, which is strong on Ir, and can change which is lowest.", "r²SCAN can give a metal moments that are too large, or that the real one lacks, and can choose the wrong order."], "caution": "Some of these results are doubtful; see the notes after them.", "structure": {"cell": {"a": 3.916, "c": 11.835}, "sites": [["Mg", "2g", 0, 0, 0.3358], ["Ir", "1a", 0, 0, 0], ["Pt", "1c", 0.5, 0.5, 0], ["Pt", "2e", 0, 0.5, 0.5], ["Pt", "2h", 0.5, 0.5, 0.334], ["Pt", "4i", 0, 0.5, 0.166]], "relaxed_in": "r²SCAN", "starting_structure": "a calculated one from the Alexandria database"}, "values": {"magnetic_order": "ferromagnetic", "kind_of_order_is_decided_in_this_method": false, "net_moment_μB_per_formula_unit": 1.79, "magnetisation_T": 0.12, "site_moments_μB": {"Ir": 0.82, "Pt1": 0.2, "Pt4": 0.19}, "spin_polarisation_at_fermi_level_percent": -5, "with_spin_orbit": {"sizes_of_spin_moments_μB": {"Ir": 0.65, "Pt": {"from": 0.02, "to": 0.16}}, "net_spin_moment_μB_per_formula_unit": 1.53}, "without_it_on_the_same_k_points": {"sizes_of_spin_moments_μB": {"Ir": 0.84, "Pt": {"from": 0.01, "to": 0.22}}, "net_spin_moment_μB_per_formula_unit": 1.86}, "list_of_orders": [{"order": "spins opposed in none of the Ir–Ir pairs at 3.92 Å and all at 11.83 Å", "energy_meV_per_magnetic_atom": -0.3}, {"order": "parallel spins", "energy_meV_per_magnetic_atom": 0}, {"order": "spins opposed in 1/4 of the Ir–Ir pairs at 3.92 Å and none at 11.83 Å (0.6 μB on Ir)", "energy_meV_per_magnetic_atom": 44}, {"order": "spins opposed in all of the Ir–Ir pairs at 3.92 Å and all at 11.83 Å (0.5 μB on Ir)", "energy_meV_per_magnetic_atom": 63}]}, "ground_state": {"method": "r²SCAN", "program": "dft", "energy_above_hull_meV_per_atom": 46}, "notes_on_the_results": {"notes": ["By their coarse meshes of k-points, the list's energies can be several meV off.", "The polarisation is averaged over about 0.1 eV, and is negative since it favours the minority spin.", "The magnetic order is undecided, since the lowest states are too close to rank with confidence. One of them has opposed spins and no net moment, and the values are for another.", "This is the lowest state found from eight collinear starts. The list's distances and energies, per Ir, are from rougher runs with fewer k-points, on the structure relaxed from parallel spins. With the full k-points, and relaxed only where that promised a gain, the best other state lies within 0.1 meV per Ir of it. The list leaves out further states, from +64 up."]}}